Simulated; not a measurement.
{"formula": "CdS", "space_group": "F-43m", "property": "a first look at the mean thermal expansion and, from orthorhombic up, each axis's", "method": {"name": "quasi-harmonic phonons in a learned potential, starting from the crystal as relaxed in r²SCAN", "program": "the learned potential PET-MAD", "settings": {"potential": "PET-MAD"}, "run_in": "PET-MAD", "by_quantity": ["bulk modulus: PET-MAD, Reuss's bound at 300 K, on a structure that the potential relaxed and DFT didn't", "Grüneisen parameter, linear thermal expansion: PET-MAD, quasi-harmonic to first order, on a structure that the potential relaxed and DFT didn't, at 300 K", "heat capacity: PET-MAD, quasi-harmonic to first order, at constant pressure, on a structure that the potential relaxed and DFT didn't, at 300 K", "mean linear thermal expansion: PET-MAD, quasi-harmonic to first order, on a structure that the potential relaxed and DFT didn't"], "in_general": "The potential, not DFT, relaxes the crystal, whose phonons are calculated with it pulled and pushed. Grüneisen's relation gives the expansion, at the volume of 0 K. A potential's phonons can change erratically with strain. Which axis expands most is often wrong. The potential gives the forces and stresses. Our own scripts relax the crystal and take its compliance and force constants by finite differences, phonopy interpolates those, and the scripts sum over the modes.", "caveats": ["This first-order formula was chosen here over the full quasi-harmonic one because it matched measured expansions better, and this crystal may have been among those compared."]}, "structure": {"cell": {"a": 5.878}, "sites": [["Cd", "4a", 0, 0, 0], ["S", "4c", 0.25, 0.25, 0.25]], "relaxed_in": "r²SCAN", "starting_structure": "a measured one from the Crystallography Open Database"}, "values": {"mean_linear_thermal_expansion_at_300_K_by_a_learned_potential_in_10⁻⁶/K": 2.9, "mean_linear_thermal_expansion_from_300_to_1000_K_by_a_learned_potential_in_10⁻⁶/K": 3.5, "mean_Grüneisen_parameter_at_300_K_by_a_learned_potential": 0.34, "thermal_pressure_coefficient_at_300_K_by_a_learned_potential_in_MPa/K": 0.52, "Reuss_bulk_modulus_at_300_K_by_a_learned_potential_in_GPa": "59.6 (and 60.5 at 0 K without vibrations)", "heat_capacity_at_constant_pressure_at_300_K_by_a_learned_potential_in_J/(K·mol_of_atoms)": 23.2, "thermal_expansion_along_a_at_300_K_by_a_learned_potential_in_10⁻⁶/K": 2.9, "thermal_expansion_along_b_at_300_K_by_a_learned_potential_in_10⁻⁶/K": 2.9, "thermal_expansion_along_c_at_300_K_by_a_learned_potential_in_10⁻⁶/K": 2.9}, "notes_on_the_results": {"notes": ["Thermal expansion, quasi-harmonic to first order, in the learned potential PET-MAD, which learned r²SCAN. The potential itself relaxed the crystal, to 25.39 Å³ per atom, and every value here is for that structure, which DFT didn't relax. The phonons are on a dense mesh, with the crystal pulled and pushed a little. It leaves out electrons, spins, defects, melting and other changes of phase, and any anharmonicity beyond the modes' shift with strain.", "At 300 K the mean linear coefficient is 2.9 × 10⁻⁶/K. The mean coefficient is −1.1 at 100 K, 2.0 at 200 K, 3.3 at 400 K, 3.5 at 500 K, 3.6 at 700 K, 3.7 at 1000 K and 3.8 at 1300 K, and averages 3.5 from 300 to 1000 K. The modes and the stiffness are kept as at 0 K, so a real crystal's coefficient usually rises further when hot.", "At 300 K the coefficient is the mean Grüneisen parameter, 0.34, times the heat capacity, 1.51 J/(K cm³), over three times the bulk modulus, 59.7 GPa by Reuss's bound, all at the volume that zero-point motion gives at 0 K. The first two multiply to the thermal pressure coefficient, by which the pressure rises at fixed volume: 0.52 MPa/K.", "The lower half of the modes, at 75 cm⁻¹ on average and with 89% of their kinetic energy on Cd, have a Grüneisen parameter of −0.76, and add −3.4 × 10⁻⁶/K to the mean coefficient. For the upper half (265 cm⁻¹, 89% on S) those are 1.59 and 6.3.", "Modes with a negative Grüneisen parameter, which stiffen as the crystal swells, take 4.9 × 10⁻⁶/K from the mean coefficient, which is 63% of what the rest adds. They lie at 48 cm⁻¹ on average, with 86% of their kinetic energy on Cd.", "Zero-point motion changes the static crystal's volume by +0.40%, and warming to 300 K by a further +0.03%. That takes the bulk modulus from the static crystal's 60.5 GPa to 59.6. The heat capacity at 300 K is 23.2 J/(K·mol of atoms) at constant volume, and 23.2 at constant pressure."]}, "run_times": {"this_calculation": ["The learned potential PET-MAD, relaxation (2 atoms): 11 s on 4 vCPUs (AMD EPYC).", "The learned potential PET-MAD, relaxation, and quasi-harmonic phonons in supercells (2-atom unit cell): 33 s on 4 vCPUs (AMD EPYC).", "Together these used 2.9 vCPU-minutes."]}}